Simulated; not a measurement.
{"formula": "CaZrGe2O7", "space_group": "C2", "property": "spin–orbit splittings at the band edges", "method": {"name": "r²SCAN with spin–orbit coupling", "program": "dft", "known_error": "In our tests on 11 semiconductors with no atom heavier than tellurium, r²SCAN's split-off energies were typically 5% under the measured ones (in Carrier and Wei, arXiv:cond-mat/0403409), while its gaps are usually too narrow, and its spin splittings have had only one test against measurement (Sakano et al., arXiv:1205.3005)."}, "notes": ["The bands, and so the gap, were made self-consistent with spin–orbit coupling, with no atom moved.", "The remaining notes are on the crystal's structure and ground state.", "The gap in r²SCAN is typically 20 to 30% too narrow, by our tests."], "values": {"r²SCAN_gap_without_the_coupling_eV": 4.86, "r²SCAN_gap_with_the_coupling_eV": 4.86, "valence_top_at": "Γ", "conduction_bottom_at": "Γ", "valence_spin_splitting_meV": 0, "valence_spin_splitting_coefficient_α_eV_Å": "under 0.05", "conduction_spin_splitting_meV": 0, "conduction_spin_splitting_coefficient_α_eV_Å": "under 0.05"}, "structure": {"cell": {"a": 7.001, "b": 8.818, "c": 4.885, "beta": 101.56}, "sites": [["Ca", "2a", 0, 0, 0], ["Zr", "2a", 0, 0.6059, 0], ["Ge", "4c", 0.22, 0.283, 0.4196], ["O", "2b", 0, 0.2141, 0.5], ["O", "4c", 0.1106, 0.7922, 0.2686], ["O", "4c", 0.1903, 0.452, 0.2293], ["O", "4c", 0.2313, 0.6352, 0.7955]], "relaxed_in": "r²SCAN", "starting_structure": "a calculated one from the Open Quantum Materials Database"}, "ground_state": {"method": "r²SCAN", "program": "dft", "energy_above_hull_meV_per_atom": 5, "magnetic_order": "none"}, "notes_on_the_results": {"notes": ["Without the coupling, neither edge is a threefold level that lies clear of the other bands, so no split-off energy is given.", "Spins at the valence edge: the band's two branches lie within 1 meV of each other. Near Γ they have no splitting that is linear in k, or one with a coefficient under 0.05 eV Å.", "Spins at the conduction edge: the band's two branches lie within 1 meV of each other. Near Γ they have no splitting that is linear in k, or one with a coefficient under 0.05 eV Å."]}, "run_times": {"this_property": ["r²SCAN+SOC single point with band energies (11 atoms, 75 k-points, with a search for the band edges over many further k-points): 26 s on 16 vCPUs (AMD EPYC)."]}}